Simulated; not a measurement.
{"property": "cleavage", "host": "PtSi", "host_structure": "MnP-type", "plane": "(1 0 1)", "series": ["The cleavage of MnP-type PtSi", "The cleavage of MnP-type crystals on (1 0 1)"], "definition": "The work of separation is the energy to part the crystal at a cut, per unit area, and so is the sum of the two new faces' energies. The rigid one moves the two sides apart with no atom relaxed, and the traction is its slope with the opening. The cut is the one with the lowest relaxed work that was found in the plane's own cell, and the lowest work also counts any wider cell that was searched. Griffith's toughness is the stress intensity at which a sharp mode-I crack on this plane releases the lowest work, by anisotropic elasticity in plane strain. It is given as a range over the directions of the crack's front. It leaves out lattice trapping and plastic flow, so a ductile metal's real toughness is far higher. The z axis is the plane's normal, so a slab's upper face is (1 0 1).", "method": "r²SCAN in VASP 6.6.1 (a patched build), on 32 atoms that are 16.3 Å thick, in a cell of 3.61 × 8.18 Å, with about 12.5 Å of vacuum once they're apart. The learned potential PET-MAD ranked 21 cuts of the plane's own cell, and searched the lowest for other forms, in 134 relaxations from shakes and bursts of heat. It searched 3 doubled cells likewise, for reconstructions and stepped cuts, in 1218 more. r²SCAN then relaxed the starts that are listed, and every value and structure here is DFT's. No atom was added or removed, and a reconstruction of a longer period would be missed. Proposed forms in which a layer peels off were left out, since in a metastable crystal they begin another phase. So were clean faces on which the search's heat or hard shakes had put an atom on another element's site, or sunk one metal below another, which takes diffusion. The slab's middle, with 8 of its atoms, was held as in the crystal. The rest was relaxed on 20 k-points, and the energy is on 48 k-points, with Methfessel–Paxton smearing of 0.2 eV and, where its faces differ, a dipole correction. A relaxation had that only if the slab has a gap and its two vacuum levels differ by over 1 eV. The closed cell has the same points in the plane, and its cut was opened by lengthening its third vector, with fewer points along that as it opens, which can move the curve's tail by up to 3% of the work. All values are from plane waves to 600 eV and the PAW datasets Pt_sv_GW and Si. Stresses were corrected for the basis's Pulay stress. Moments, parallel on each face, were tried on any d elements among the atoms that lose bonds. A magnetic state is given if it's over 4 meV lower, so where moments are just setting in, a traction can be too high by a few per cent of the peak. PBEsol, RPBE and r²SCAN+rVV10 repeated the key energies, and the traction at r²SCAN's peak, as single points on its structures, strained to their own lattices, but for r²SCAN+rVV10, which is on r²SCAN's. The other functionals had the starting moments of r²SCAN's magnetic states, and tried no others. Bader's charges are from critic2. Neighbours are listed out to 2.95 Å, or to 1.22 times the nearest one's distance if that is more, and gaps are those on the k-mesh. There is no spin–orbit coupling, zero-point motion or temperature.", "known_errors": "The main method missed its check against published measurements, most of them taken from abstracts or at second hand: Griffith's toughness was off by 64% (1.3 MPa√m) at the median of 12 measured planes of metallic crystals, and too low in 9, as plastic flow adds to the real one, and the order was right in 60% of the pairs whose measurements differ by over 30%. The plane of lowest toughness was one that is seen to cleave most readily in 36 of 47 crystals. In a sample of planes, a finer k-mesh or a thicker slab moved the work by under 1%, but by 3% where a face reconstructs deeply. Single points in a second code, our DFT code, on the same structures gave most works within 2%, and all within about 4%. With dispersion a slab still attracts its images: twice the vacuum raised such functionals' works by up to 0.013 J/m², which is 3% of a layered crystal's. A harder search of the wider cells was then added wherever a wider form competes, except in metallic elements, but such a plane may have a still lower one. The traction is that of the cut of the lowest rigid work, and on the learned potential another cut's peak is over 10% lower in 4% of planes.", "doubts": ["Some of these results are doubtful; see the notes after them."], "rigid_work_of_separation_J_per_m2": {"r2SCAN": 3.26, "PBEsol": 3.44, "RPBE": 2.62, "r2SCAN+rVV10": 3.83}, "relaxed_work_of_separation_J_per_m2": {"r2SCAN": 2.77, "PBEsol": 2.96, "RPBE": 2.17, "r2SCAN+rVV10": 3.33}, "agreement_on_the_lowest_work": "The methods span 1.16 J/m², or 41% of their mean size.", "peak_traction_GPa": {"r2SCAN": 27.8, "PBEsol": 28.4, "RPBE": 24.1, "r2SCAN+rVV10": 29.1}, "agreement_on_the_traction": "The methods span 5 GPa, or 18% of their mean size.", "opening_at_the_peak_r2SCAN_ang": 0.55, "cut": {"bonds_broken_in_the_cell": "4 Pt–Si of 2.44 Å, 2 Pt–Si of 2.54 Å, 4 Si–Si of 2.87 Å, 2 Pt–Pt of 2.88 Å", "outermost_atoms": "1 Si on both faces", "gap_between_its_atomic_planes_ang": 0.78, "bonds_broken_per_nm2": 40.6, "rigid_work_per_broken_bond_r2SCAN_eV": 0.5}, "perfect_crystal_r2SCAN": {"space_group": "Pnma (62)", "conventional_cell_to_which_the_indices_refer": {"a_ang": 5.612, "b_ang": 3.61, "c_ang": 5.952}, "atoms": [{"element": "Si", "neighbours_ang": "1 Pt at 2.416, 2 Pt at 2.439, 1 Pt at 2.535, 2 Pt at 2.665, 2 Si at 2.867", "bader_charge_e": 1.17}, {"element": "Pt", "neighbours_ang": "1 Si at 2.416, 2 Si at 2.439, 1 Si at 2.535, 2 Si at 2.665, 2 Pt at 2.884, 2 Pt at 2.931", "bader_charge_e": -1.17}]}, "rigid_opening_r2SCAN": {"columns": ["opening_ang", "energy_J_per_m2", "traction_GPa"], "rows": ["0 | 0.0 | -0.26", "0.15 | 0.121 | 15.1", "0.3 | 0.416 | 23.5", "0.45 | 0.801 | 27.2", "0.55 | 1.077 | 27.8", "0.6 | 1.216 | 27.7", "0.8 | 1.746 | 24.7", "1.05 | 2.279 | 17.5", "1.4 | 2.713 | 8.3", "1.9 | 2.981 | 3.42", "2.6 | 3.135 | 1.37", "3.6 | 3.219 | 0.47", "apart | 3.256 | –"]}, "starts_on_the_coarser_mesh_r2SCAN": [{"start": "the rigid cut", "cut": {"bonds_broken_in_the_cell": "2 Pt–Si of 2.42 Å, 4 Pt–Si of 2.66 Å, 2 Pt–Pt of 2.88 Å, 4 Pt–Pt of 2.93 Å", "outermost_atoms": "1 Pt on both faces", "gap_between_its_atomic_planes_ang": 1.53}, "work_J_per_m2": 2.78}, {"start": "the rigid cut", "work_J_per_m2": 2.87}, {"start": "the potential's lowest", "work_J_per_m2": 2.77, "ended": "as the one given"}, {"start": "a shake of the best", "work_J_per_m2": 2.77}, {"start": "the potential's lowest", "cells": 2, "cut": "another, which is stepped", "work_J_per_m2": 3.01}, {"start": "the potential's lowest", "cells": 2, "cut": "another, which is stepped", "work_J_per_m2": 2.76, "ended": "before it had converged"}, {"start": "the potential's lowest", "cells": 2, "cut": "another, which is stepped", "work_J_per_m2": 2.79}], "relaxed_slab_r2SCAN": {"work_function_eV": 5.07, "outermost_atoms_of_either_face": [{"element": "Si", "depth_ang": 0.0, "moved_outwards_ang": -0.29, "moved_sideways_ang": 1.88, "neighbours_ang": "1 Pt at 2.484, 2 Pt at 2.555, 1 Si at 2.578, 1 Pt at 2.907, 1 Pt at 2.954", "bader_charge_e": 0.72}, {"element": "Si", "depth_ang": 0.28, "moved_outwards_ang": 0.11, "moved_sideways_ang": 0.11, "neighbours_ang": "3 Pt at 2.473, 2 Pt at 2.731", "bader_charge_e": 0.86}, {"element": "Pt", "depth_ang": 0.63, "moved_outwards_ang": -0.03, "moved_sideways_ang": 0.08, "neighbours_ang": "1 Si at 2.346, 2 Si at 2.474, 1 Si at 2.484, 1 Pt at 2.814", "bader_charge_e": -1.08}, {"element": "Pt", "depth_ang": 0.66, "moved_outwards_ang": -0.12, "moved_sideways_ang": 0.14, "neighbours_ang": "1 Si at 2.471, 1 Si at 2.534, 2 Si at 2.555, 1 Si at 2.567, 1 Pt at 2.786, 2 Pt at 2.971", "bader_charge_e": -0.93}, {"element": "Pt", "depth_ang": 2.22, "moved_outwards_ang": -0.03, "moved_sideways_ang": 0.01, "neighbours_ang": "3 Si at 2.409, 1 Si at 2.495, 2 Si at 2.731, 1 Pt at 2.814, 1 Pt at 2.867", "bader_charge_e": -1.24}], "structure": {"cell_ang": [[3.61, 0.0, 0.0], [0.0, 8.18, 0.0], [0.0, 0.0, 28.1]], "atoms_ang": ["Si 0.892 -5.784 6.535", "Si -0.899 -1.726 6.818", "Pt -0.907 0.715 7.200", "Pt -2.699 -3.382 7.167", "Pt -0.874 3.026 8.755", "Pt -2.707 -1.059 8.756", "Si -2.689 1.344 8.888", "Si -2.705 4.744 9.513", "Si -0.901 -1.376 10.321", "Si -0.899 2.030 10.997", "Pt -0.908 4.449 11.196", "Pt -2.705 0.386 11.232", "Pt -0.903 6.834 12.748", "Pt -2.708 2.796 12.804", "Si -2.708 5.207 12.962", "Si -2.708 8.582 13.636", "Si -0.903 2.488 14.416", "Si -0.903 5.863 15.090", "Pt -0.903 8.273 15.248", "Pt -2.708 4.236 15.304", "Pt -0.906 10.683 16.820", "Pt -2.703 6.621 16.856", "Si -2.712 9.039 17.055", "Si -2.710 12.445 17.731", "Si -0.906 6.325 18.539", "Si -0.922 9.725 19.164", "Pt -0.904 12.128 19.296", "Pt -2.737 8.043 19.296", "Pt -0.912 14.451 20.885", "Pt -2.704 10.354 20.852", "Si -2.712 12.795 21.233", "Si -4.503 16.853 21.517"]}}, "notes_on_the_results": {"doubts": ["In r²SCAN this structure is unstable, or nearly so, even with no load: its lowest phonon is 0.87i THz at Γ, and its stiffness's least eigenvalue 54 GPa. So the values are those of a crystal that may distort only as far as its cell and symmetry allow.", "The real crystal is stable. "]}, "run_times": ["r²SCAN relaxation of the crystal, in VASP (8 atoms): 4,678 s on 32 vCPUs (AMD EPYC).", "a search of cuts and their faces on the learned potential PET-MAD (32 atoms): 403 s on 16 vCPUs (AMD EPYC).", "r²SCAN relaxation of a slab, in VASP, 10 runs (32 to 64 atoms): 1,669 to 9,466 s each on 32 vCPUs (AMD EPYC, Intel Xeon).", "r²SCAN trial of moments, in VASP, 2 runs (32 atoms): 1,496 to 1,705 s each on 32 vCPUs (AMD EPYC, Intel Xeon).", "r²SCAN relaxation of a slab, from a shake, in VASP (32 atoms): 1,627 s on 32 vCPUs (AMD EPYC).", "r²SCAN single point of a slab, in VASP, 4 runs (32 atoms): 380 to 3,862 s each on 32 vCPUs (AMD EPYC, Intel Xeon).", "r²SCAN single point of the closed cell, in VASP (32 atoms): 761 s on 32 vCPUs (AMD EPYC).", "r²SCAN single point of a partly opened cut, in VASP, 11 runs (32 atoms): 359 to 1,876 s each on 32 vCPUs (AMD EPYC, Intel Xeon).", "PBEsol relaxation of the crystal, in VASP (8 atoms): 160 s on 32 vCPUs (AMD EPYC).", "PBEsol single point of the closed cell, in VASP (32 atoms): 316 s on 32 vCPUs (AMD EPYC).", "PBEsol single point of a slab, in VASP, 2 runs (32 atoms): 370 to 509 s each on 32 vCPUs (Intel Xeon).", "PBEsol single point of a partly opened cut, in VASP (32 atoms): 343 s on 32 vCPUs (AMD EPYC).", "RPBE relaxation of the crystal, in VASP (8 atoms): 227 s on 32 vCPUs (AMD EPYC).", "RPBE single point of the closed cell, in VASP (32 atoms): 293 s on 32 vCPUs (Intel Xeon).", "RPBE single point of a slab, in VASP, 2 runs (32 atoms): 283 to 764 s each on 32 vCPUs (AMD EPYC, Intel Xeon).", "RPBE single point of a partly opened cut, in VASP (32 atoms): 365 s on 32 vCPUs (Intel Xeon).", "r²SCAN+rVV10 single point of the closed cell, in VASP (32 atoms): 492 s on 32 vCPUs (AMD EPYC).", "r²SCAN+rVV10 single point of a slab, in VASP, 2 runs (32 atoms): 774 to 1,516 s each on 32 vCPUs (AMD EPYC).", "r²SCAN+rVV10 single point of a partly opened cut, in VASP (32 atoms): 675 s on 32 vCPUs (AMD EPYC).", "a search of faces in a wider cell on the learned potential PET-MAD, 10 runs (64 atoms): 753 to 2,262 s each on 16 vCPUs (AMD EPYC).", "r²SCAN phonons and stiffness of the unstrained crystal, in VASP (32 atoms): 6,744 s on 32 vCPUs (AMD EPYC)."]}